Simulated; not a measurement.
{"molecule": "SnCl3(NHMe)", "what": "The cross section and rate for the ionisation of trichloro(methylamido)tin by electrons, with its polarisability, in the gas", "formula": "CH4Cl3NSn", "ligands": {"NHMe": "methylamido"}, "about": "Each species is calculated as one molecule in vacuum, in its lowest form found. Molecules are chosen to fill series, and some have never been made.", "series": ["The ions of MCl3(NHMe), in the gas", "The ions of Sn(NHMe)X3, in the gas", "The ions of SnCl3X, in the gas", "The ions of SnCl₄₋ₙ(NHMe)ₙ, in the gas"], "method": {"structure": "The lowest form found of the neutral, a singlet, from starts that the learned potential OrbMol-v2 proposed. It was relaxed in ωB97X-D3(BJ), in PySCF.", "cross_section": "The binary-encounter-Bethe (BEB) model of Kim and Rudd (Phys. Rev. A 50, 3954), a formula with no fitted constant, on the binding and kinetic energies of Hartree–Fock orbitals from PySCF 2.15.1. Those are in def2-TZVP. The level with the largest share (97%) of the orbital that ωB97X-D3(BJ)'s ion lacks is moved to ωB97M-V's vertical ionisation energy, as is any that lies above that, and the others keep Hartree–Fock's energies, which are often too deep. The rates depend strongly on those levels, so they're rougher than the peak. It's the total over all the ions that a collision gives, but leaves out excitation followed by autoionisation. Orbitals of like energies are listed together. Atoms beyond Ne have that basis uncontracted, and SBKJC core potentials, after Huo and Kim (Chem. Phys. Lett. 319, 576). Ionisation from those cores is left out.", "on_G₀W₀'s_levels": "The same sum, on ωB97X-D3(BJ)'s orbitals in that basis, with their binding energies from PySCF's G₀W₀ (density-fitted, by analytic continuation), and with no level moved. Each estimates a band of the photoelectron spectrum, without spin–orbit coupling, though beyond about 20 eV a real band often breaks up into satellites. Levels that DFT puts deeper than 40 eV only keep DFT's energies, and are marked so. A level's make-up is Löwdin's, in the free atoms' orbitals.", "dipole_and_polarisability": "ωB97M-V without its VV10 term, in PySCF, with all electrons in x2c-TZVPPall and diffuse functions. The polarisability is the electronic part alone, from the dipole in small static fields."}, "checks_against_measurements": ["On 13 measured peak cross sections of main-group molecules (etchants, CO2 and halides of Si, Ga, Ge and Sn), BEB on Hartree–Fock's levels is off by a mean of 1.54 Å² (20.6%), and it misses the limits that were set beforehand (20% in values, 50% in their differences, and 85% of those with the right sign). Its mean signed error is -9.8%, and its largest is 3.71 Å². Its differences between related molecules are 38% off, and 10 of the 11 that are clearly not zero have the right sign. On those 13, BEB on G₀W₀'s levels is off by 22.7%, and misses the limits too. On 7 more (alcohols, oxides of nitrogen and C2H2), which are too few to judge, the two are off by 12.5% and 20.6%, or 16.1% and 19.5% with a rough value for SiMe4.", "The rates, and the cross sections away from the peak, aren't checked.", "On 240 measured photoelectron bands up to 20 eV, of 50 small closed-shell molecules with no metal (matched in order), G₀W₀ is off by a mean of 0.24 eV (1.6%) and at most 1.0 eV, which passes the limit of 3% that was set beforehand. On 58 measured first bands of closed shells, many with heavy atoms, G₀W₀ is off by a mean of 0.15 eV (1.3%) and at most 0.5 eV, which passes the limit of 3% that was set beforehand. Radicals' aren't checked.", "On 16 measured polarisabilities (of hydrides, halides, three metallocenes and OsO4), ωB97M-V is off by a mean of 0.31 Å³ (3.6%), which passes the limit of 6% that was set beforehand, as do its trends. It had no case like this one, so this counts as unchecked."], "vertical_ionisation_energy_eV": {"ωB97M-V": 9.71, "PBE0-D3(BJ)": 9.56, "r²SCAN-D4": 9.44, "B2GP-PLYP-D3(BJ)": 9.72, "CCSD(T)": 9.8}, "Hartree–Fock_orbitals_[binding_eV,kinetic_eV,electrons]": [[11.1, 40.0, 2, "moved to the ionisation energy"], [12.8, 23.8, 6], [13.0, 28.8, 2], [13.2, 22.6, 4], [14.2, 26.5, 2], [14.6, 21.7, 4], [15.9, 31.2, 2], [16.6, 26.0, 2], [17.6, 29.3, 2], [19.0, 23.5, 2], [24.9, 37.7, 2], [29.6, 14.6, 4], [30.2, 14.4, 2], [32.2, 45.5, 2], [306.7, 436.0, 2], [423.9, 601.9, 2]], "BEB_cross_section_Å²": {"10 eV": 0.0343, "12 eV": 0.288, "15 eV": 1.73, "20 eV": 5.74, "30 eV": 11.4, "50 eV": 16.0, "70 eV": 16.9, "100 eV": 16.3, "200 eV": 12.8, "500 eV": 7.36, "1000 eV": 4.43}, "its_peak": {"eV": 72, "Å²": 16.9}, "BEB_rate_coefficient_for_Maxwellian_electrons_m³_per_s": {"kT = 2 eV": {"value": 2.7e-16, "with_the_methods'_highest_and_lowest_ionisation_energies": [2.6e-16, 2.9e-16]}, "kT = 3 eV": {"value": 2.6e-15, "with_the_methods'_highest_and_lowest_ionisation_energies": [2.6e-15, 2.7e-15]}, "kT = 5 eV": {"value": 2e-14, "with_the_methods'_highest_and_lowest_ionisation_energies": [1.9e-14, 2e-14]}, "kT = 10 eV": {"value": 1.1e-13, "with_the_methods'_highest_and_lowest_ionisation_energies": [1.1e-13, 1.1e-13]}}, "on_G₀W₀'s_levels": {"G₀W₀_levels_[binding_eV,kinetic_eV,electrons,make-up]": [[10.0, 41.3, 2, "74% N 2p"], [12.1, 24.2, 6, "98% Cl 3p"], [12.2, 28.9, 2, "71% Cl 3p"], [12.4, 22.7, 4, "99% Cl 3p"], [13.4, 27.2, 2, "36% Cl 3p"], [13.8, 21.8, 4, "77% Cl 3p"], [15.0, 31.6, 2, "33% C 2p, 27% N 2p"], [15.6, 26.3, 2, "46% C 2p, 24% H 1s"], [16.5, 30.9, 2, "29% N 2p, 26% C 2p"], [17.7, 22.1, 2, "28% N 2p, 24% Cl 3p"], [22.3, 38.7, 2, "34% H 1s, 32% C 2s"], [25.0, 14.7, 4, "88% Cl 3s"], [25.7, 15.5, 2, "78% Cl 3s"], [27.7, 44.9, 2, "47% N 2s"], [280.7, 435.5, 2, "99% C 1s", "DFT's"], [392.6, 601.5, 2, "100% N 1s", "DFT's"]], "BEB_cross_section_Å²": {"12 eV": 0.227, "15 eV": 2.43, "20 eV": 7.01, "30 eV": 13.2, "50 eV": 18.1, "70 eV": 18.9, "100 eV": 18.1, "200 eV": 13.9, "500 eV": 7.99, "1000 eV": 4.79}, "its_peak": {"eV": 70, "Å²": 18.9}, "BEB_rate_coefficient_for_Maxwellian_electrons_m³_per_s": {"kT = 2 eV": 3.3e-16, "kT = 3 eV": 3.3e-15, "kT = 5 eV": 2.4e-14, "kT = 10 eV": 1.3e-13}, "agreement": "Its first level, at 10.04 eV, is 3% above ωB97M-V's vertical ionisation energy. Its peak is 11% above that on Hartree–Fock's levels, and its rate at kT = 3 eV is 25% above theirs."}, "in_ωB97M-V": {"dipole_moment_D": 2.69, "mean_polarisability_Å³": 14.9}, "atoms_in_ωB97X-D3(BJ)_Å": "Sn 0.000 0.000 0.000; Cl -0.455 1.969 -1.066; Cl 0.624 0.487 2.159; Cl 1.794 -1.039 -0.964; C -1.532 -2.459 0.602; N -1.576 -1.192 -0.134; H -0.602 -2.982 0.366; H -2.355 -3.097 0.273; H -1.593 -2.344 1.691; H -2.450 -0.699 -0.005", "run_times": ["ωB97X-D3(BJ) relaxations of a neutral species, with its vibrations, and its single points in four functionals and with spin–orbit coupling, and its ions at that structure, its Hartree–Fock orbitals and its dipole in small fields, in PySCF (10 atoms): 622 s on 8 vCPUs (AMD EPYC).", "ωB97X-D3(BJ) single points of a neutral and its cation, with the neutral's Hartree–Fock orbitals and G0W0 levels, in PySCF (10 atoms): 123 s on 8 vCPUs (AMD EPYC)."]}